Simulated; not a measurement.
{"formula": "BaDy2CuO5", "space_group": "Pnma", "property": "the electronic and static permittivities, Born charges and optical vibrations at Γ", "method": {"name": "the dielectric response, starting from the crystal as relaxed in revPBE+D3", "program": "our DFT code", "run_in": "revPBE+D3", "as_run": ["Our DFT code calculated the response to a field and the vibrations at Γ by perturbation theory in revPBE+D3, for the relaxed crystal, in its magnetic order and averaged over that order's domains."], "by_quantity": ["birefringence: revPBE+D3, of the electrons alone, at long wavelengths; in size", "refractive index: revPBE+D3, of the electrons alone, at long wavelengths"], "in_general": "Perturbation theory gives the electronic permittivity and, except in most magnets, the Born charges. Where it can't take the ground state's functional, another stands in. Harmonic vibrations give the ions' part. Against measurements, r²SCAN's electronic permittivity was typically 5% off (HSE06's 2%), at worst 31% high or 66% low, and the top frequency 3%. Across 120 crystals, r²SCAN's static permittivity was typically 4% off below 20, and 21% above. Our DFT code gives the electrons' response and force constants. A repeat uses VASP. Our own scripts take slopes where runs give only forces or Berry phases, impose symmetry and sum rules, find the modes, and apply Gonze and Lee's formulas.", "caveats": ["In our tests r²SCAN's ε∞ was 7% above measurement in GaAs, but 29% in Cu₂O, whose band edge has d states.", "Our PAW files hold the 4f electrons of Dy in the core, as those of a trivalent ion, so its 4f moments and levels are left out unless a method treats that shell by name."]}, "notes": ["Our DFT code calculated the response to a field and the vibrations at Γ by perturbation theory in revPBE+D3, for the relaxed crystal, in its magnetic order and averaged over that order's domains."], "caution": "Some of these results are doubtful; see the notes after them.", "structure": {"cell": {"a": 12.156, "b": 5.663, "c": 7.144}, "sites": [["Ba", "4c", 0.0945, 0.25, 0.0701], ["Dy", "4c", 0.2121, 0.25, 0.615], ["Dy", "4c", 0.4258, 0.25, 0.8971], ["Cu", "4c", 0.3388, 0.25, 0.283], ["O", "4c", 0.4009, 0.25, 0.581], ["O", "8d", 0.0667, 0.5062, 0.6649], ["O", "8d", 0.2268, 0.0036, 0.3559]], "relaxed_in": "revPBE+D3", "starting_structure": "a measured one from the Crystallography Open Database"}, "values": {"electronic_permittivity": 6.41, "static_permittivity": 20.6, "refractive_index": 2.533, "birefringence": 0.496, "lowest_optical_vibration_at_Γ_in_cm⁻¹": 62, "highest_vibration_at_Γ_without_the_longitudinal_shift_in_cm⁻¹": 594, "highest_vibration_at_Γ_with_the_longitudinal_shift_in_cm⁻¹": 595}, "notes_on_the_results": {"notes": ["Electronic permittivity ε∞, with the ions held: 7.11 along a, 7.28 along b and 4.85 along c, with a mean of 6.41. Well below the gap and above the vibrations, the mean gives a refractive index of 2.533, and the birefringence is 0.496. In revPBE+D3, whose gaps are usually too narrow, the least direct gap is only 0.89 eV, so the index and the figures that follow from it may be too large. In our tests r²SCAN's ε∞ was 7% above measurement in GaAs, but 29% in Cu₂O, whose band edge has d states.", "Born charges in e, as means over directions, with their range over an element's sites: Ba +2.85, Dy +3.71 to +4.19, Cu +1.52, O −2.65 to −2.39.", "Static permittivity, with the ions free and the cell held: 20.0 along a, 21.7 along b and 19.9 along c, with a mean of 20.6. Of the 14.2 that the ions add to the mean, 1.85 comes from the vibration at 257 cm⁻¹ (kinetic energy 65% O, 22% Dy and 12% Cu), 1.66 from that at 198 cm⁻¹ (46% O, 32% Cu and 22% Dy) and 1.23 from that at 91 cm⁻¹ (63% Ba and 22% O). The polar vibrations' mean frequency, weighted by what each adds and taken over inverse squares, is 158 cm⁻¹.", "Optical vibrations at Γ, without the longitudinal shift, run from 62 to 594 cm⁻¹, and number 105. The lowest one's kinetic energy is 58% Ba and 33% Dy, and the highest one's 100% O. With the field that a long polar wave brings, the highest frequency in any direction is 595 cm⁻¹."], "on_the_method": {"caveats": ["In revPBE+D3, whose gaps are usually too narrow, the least direct gap is only 0.89 eV, so the index and the figures that follow from it may be too large."]}}, "run_times": {"this_calculation": ["Our DFT code, revPBE+D3 DFPT Γ-point phonons, permittivity and Born charges with their ground state (72 atoms, 32 k-points, 144-point k-mesh for the field's response in a reduced basis, spin-polarised): 11 h on 32 vCPUs (AMD EPYC)."]}}